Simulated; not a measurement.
{"formula": "LaVI5O16", "space_group": "P2_1/c", "property": "a calculation that gave no result", "of": "relaxed structure and ground state", "method": {"name": "vdW-DF2", "program": "VASP 6.6.1", "in_general": "The crystal is relaxed with density functional theory in VASP, a plane-wave PAW code, using vdW-DF2, a nonlocal van der Waals functional, with spin. DFT starts from a learned potential's guess (PET-MAD or PET-OMat) where that lies near the starting structure, and from the starting structure too where the guess goes far. A few collinear magnetic orders are tried wherever a moment survives, and the relaxation keeps the starting symmetry unless such an order lowers it. All this is at 0 K, for perfectly ordered crystals, without zero-point energy, spin–orbit coupling or a Hubbard U. VASP gives the energies, forces and stresses, and our own optimiser moves the atoms and the cell, with the stress corrected for the finite cutoff."}, "notes": ["Its times may leave out other runs that it had begun."], "structure": {"relaxed_in": null, "starting_structure": "a measured one from the Crystallography Open Database", "before_relaxation": {"space_group": "P2_1/c", "cell": {"a": 7.562, "b": 18.102, "c": 12.624, "beta": 124.26}, "sites": [["La", "4e", 0.0119, 0.2338, 0.2602], ["V", "4e", 0.4961, 0.5013, 0.7682], ["I", "4e", 0.0297, 0.5051, 0.2408], ["I", "4e", 0.1288, 0.6293, 0.5518], ["I", "4e", 0.3129, 0.3264, 0.1024], ["I", "4e", 0.3457, 0.6629, 0.0658], ["I", "4e", 0.4579, 0.1247, 0.0631], ["O", "4e", 0.0091, 0.0928, 0.2105], ["O", "4e", 0.0487, 0.1763, 0.4525], ["O", "4e", 0.0943, 0.0515, 0.8741], ["O", "4e", 0.1725, 0.6612, 0.8931], ["O", "4e", 0.2021, 0.6964, 0.4763], ["O", "4e", 0.2177, 0.6822, 0.6935], ["O", "4e", 0.25, 0.1943, 0.9741], ["O", "4e", 0.267, 0.2214, 0.7094], ["O", "4e", 0.2819, 0.0786, 0.6346], ["O", "4e", 0.3116, 0.5223, 0.3], ["O", "4e", 0.318, 0.5646, 0.0859], ["O", "4e", 0.3306, 0.5186, 0.8061], ["O", "4e", 0.3479, 0.0881, 0.1507], ["O", "4e", 0.3518, 0.6863, 0.3128], ["O", "4e", 0.359, 0.57, 0.6107], ["O", "4e", 0.3959, 0.1667, 0.412]]}}, "notes_on_the_results": {"notes": ["It was stopped before it finished."]}, "run_times": {"this_calculation": ["The learned potential PET-OMat, first guess at the structure, which DFT may not use (92 atoms): 17 s on 4 vCPUs (Intel Xeon).", "VASP, vdW-DF2 single point, 8 runs (92 atoms): from 9.8 min (4 k-points, light settings) to 87 min (18 k-points, spin-polarised) on 32 vCPUs, summing to 5.5 h.", "The learned potential PET-OMat, finite-difference Hessian to precondition DFT's relaxation, 2 runs (92 atoms): 58 to 59 s each on 4 vCPUs (AMD EPYC).", "VASP, vdW-DF2 relaxation, 2 runs (92 atoms, spin-polarised): 4.0 h (6 k-points, 8 steps) and 6.0 h (4 k-points, 12 steps) on 32 vCPUs (AMD EPYC).", "VASP, vdW-DF2 single point with band energies, unfinished, 2 runs (92 atoms, 18 k-points, spin-polarised): 4.6 to 10 h each on 32 vCPUs (AMD EPYC).", "VASP, check of an input that wasn't run, unfinished: 3 s on 32 vCPUs (AMD EPYC).", "Together these used 967 vCPU-hours."]}}